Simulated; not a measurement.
{"formula": "RhZnIn", "space_group": "P-62m", "property": "plasma frequency and Fermi velocity", "method": {"name": "r²SCAN", "program": "The DFT code and BoltzTraP2 26.3.1", "known_error": "In our tests on 28 metals, its plasma frequencies missed the measured ones by 13% in the median and were mostly too high, most of all in the magnets Fe and FeSn, at 1.7 and 2.6 times the measured."}, "notes": ["BoltzTraP2 interpolated the bands from 126 irreducible k-points. The sums over the Fermi surface are at 300 K, without spin–orbit coupling. The plasma frequency is Drude's, unscreened. All electrons are taken to have one mean free path λ, which isn't calculated. Correlations that make electrons heavier are left out."], "caution": "The crystal's structure or ground state is in some doubt; see the notes after the results.", "values": {"plasma_frequency_eV": 5.36, "rms_fermi_velocity_1e5_m_per_s": 6.71, "resistivity_times_mean_free_path_1e-16_ohm_m2": 11.9, "lowest_plasma_frequency_eV": 5.0, "highest_plasma_frequency_eV": 5.54, "resistivity_times_mean_free_path_along_best_axis_1e-16_ohm_m2": 11.3, "resistivity_times_mean_free_path_along_worst_axis_1e-16_ohm_m2": 13.2}, "structure": {"cell": {"a": 6.691, "c": 3.875}, "sites": [["Rh", "1a", 0, 0, 0], ["Rh", "2d", "1/3", "2/3", 0.5], ["Zn", "3g", 0.2465, 0, 0.5], ["In", "3f", 0.5867, 0, 0]], "relaxed_in": "r²SCAN", "starting_structure": "a calculated one from the Alexandria database"}, "ground_state": {"method": "r²SCAN", "program": "dft", "energy_above_hull_meV_per_atom": 113, "magnetic_order": "none"}, "notes_on_the_results": {"notes": ["The plasma frequency is 5.54 eV in the ab plane and 5.00 along c, with a root mean square of 5.36. On their own k-mesh, these sums have 0.41 states per eV and atom at the Fermi level.", "The resistivity times λ is 11.3 × 10⁻¹⁶ Ω m² in the ab plane and 13.2 along c, with a harmonic mean of 11.9.", "The remaining notes are on the crystal's structure and ground state.", "Started from a learned potential's guess instead, DFT relaxes the crystal into another form, with space group P-62m and 16.27 Å³ per atom, which is 10 meV per atom lower, and which the energy above the hull doesn't count."]}, "run_times": {"this_property": ["r²SCAN single point with band energies, 2 runs (9 atoms, 360 k-points): 21 s (bands at 56 k-points) and 58 s (bands at 126 k-points) on 4 vCPUs (Intel Xeon).", "r²SCAN single point with band energies (9 atoms, 360 k-points, bands at 320 k-points): 32 s on 16 vCPUs (Intel Xeon).", "BoltzTraP2, band interpolation and Boltzmann transport, 2 runs (9 atoms, 5 bands): 6 s (56 irreducible k-points) and 7 s (126 irreducible k-points) on 4 vCPUs (AMD EPYC).", "Together these used 15 vCPU-minutes."]}}